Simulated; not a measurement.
{"formula": "Na2Li3FeO4", "space_group": "Pnnm", "property": "lattice thermal conductivity", "of": {"temperature_K": 600}, "method": {"name": "the phonons' Boltzmann equation with three-phonon, four-phonon and isotope scattering but none by spins, and wave-like tunnelling between branches, on forces from r²SCAN+U", "program": "The DFT code, phono3py 4.13 and FourPhonon 1.3, with our own scripts for the force constants", "known_error": "In our tests near 300 K, some in PBEsol, crystals that were too anharmonic for this method or had imaginary modes came out at 0.3 to 4 times the measured value."}, "notes": ["The crystal is taken as perfectly ordered, and any mixing of its elements on one kind of site, as in a solid solution, would usually lower the conductivity, and greatly if their masses differ widely.", "The forces are those of the antiferromagnetic state that was calculated, at 0 K. Heat that the spins carry is left out, and so is their scattering of phonons. That scattering would lower the lattice's part, above all where the spins are disordered. In our test at 300 K, MnF₂, MnO and MnTe, and NiO and Fe₂O₃ with a U, came out at 0.7 to 1.4 times their measured conductivities, but Cr₂O₃ at 3.4 times.", "An element's sites are numbered in the order in which the structure lists them.", "Wavevectors q are in the reciprocal axes of the conventional cell.", "The remaining notes are on the crystal's structure and ground state.", "In our tests on oxides, the gap in r²SCAN with a U missed measured ones by 0.5 eV on average, and was about as often too wide as too narrow.", "r²SCAN+U can choose the wrong magnetic order, or give one to a crystal that really has none."], "caution": "Some of these results are doubtful; see the notes after them.", "structure": {"cell": {"a": 7.901, "b": 8.243, "c": 6.555}, "sites": [["Na", "4e", 0, 0, 0.2395], ["Na", "4g", 0.2572, 0.2492, 0], ["Li", "4g", 0.2673, 0.9144, 0], ["Li", "8h", 0.0136, 0.3521, 0.2574], ["Fe", "4g", 0.2262, 0.6217, 0], ["O", "4g", 0.0477, 0.7771, 0], ["O", "4g", 0.4409, 0.7247, 0], ["O", "8h", 0.1962, 0.5093, 0.2458]], "relaxed_in": "r²SCAN+U (U = 2.5 eV on Fe)", "starting_structure": "a calculated one from the Materials Project"}, "values": {"conductivity_W_per_m_K": null}, "ground_state": {"method": "r²SCAN+U", "program": "dft", "energy_above_hull_meV_per_atom": 0, "magnetic_order": "antiferromagnetic"}, "notes_on_the_results": {"notes": ["The conductivity isn't settled, since in displacements as large as thermal motion's at 600 K the cubic forces are 30.3% of the harmonic ones, and we trust force constants of the lattice at rest only up to 30%. The fitted force constants give no imaginary phonon.", "Its phonons' widths are on average 12.3% of their frequencies, where we trust this perturbation theory only up to 8%. Without four-phonon scattering, whose calculated rates are unsure once they are so high, the mean width would be 6.8%. The solution itself came to 1.60 W/(m K), as a mean over directions. That and the figures below may be far off, and count as no values. In our tests, crystals that were too anharmonic mostly came out at 0.4 to 0.9 times their measured conductivities, but CuI at 4 times. The force constants were fitted to the forces in 36 randomly displaced supercells, with Born charges found by perturbation theory with PBEsol+U, on the crystal as relaxed in that, with a U of 3.5 eV on Fe.", "By direction, the solution came to 1.62 W/(m K) along a, 1.42 along b and 1.78 along c.", "The heat capacity is 3.61 MJ/(m³ K). In displacements as large as classical thermal motion's, the cubic forces are 30% of the harmonic ones. The strongest bonds set that figure, which says little of a loosely held atom. Over all the modes, most of which carry little heat, the phonons' widths are on average 12.3% of their frequencies, and would be 6.8% without four-phonon scattering. Four-phonon collisions make 25% of the scattering of those that carry the heat.", "Half of the heat is carried by phonons below 62 cm⁻¹, and nine tenths below 223, in a spectrum that reaches 763. Half is carried by free paths of over 7.7 nm, in modes that hold 0.36% of the heat capacity. Half is carried by phonons that are faster than 3.8 km/s, and half by those that live longer than 2.0 ps. These medians follow whichever modes still carry the heat, so more scattering can raise them.", "By frequency, in steps of 50 cm⁻¹ from zero, the shares of the heat are 27, 50, 8, 3, 2, 2, 1, 1, 0 and 0%, with 5% above 500. By branch, counted from the lowest at each wavevector, the first 6 carry 21, 38, 17, 0, 1 and 1%, and the other 114 together 21%.", "These are the 8 modes with the largest shares of the heat on this mesh of 125 wavevectors, each with its number of equivalent wavevectors, its frequency, speed and lifetime, and their joint share: branch 2 at q = (0, 0, 1/5), ×2, 47 cm⁻¹, 4.5 km/s, 8.2 ps, 6.8%; branch 2 at q = (1/5, 0, 0), ×2, 39 cm⁻¹, 4.5 km/s, 9.5 ps, 6.1%; branch 2 at q = (0, 1/5, 1/5), ×4, 56 cm⁻¹, 4.2 km/s, 4.8 ps, 5.2%; branch 3 at q = (0, 1/5, 0), ×2, 54 cm⁻¹, 6.5 km/s, 3.5 ps, 4.4%; branch 3 at q = (1/5, 0, 0), ×2, 58 cm⁻¹, 6.7 km/s, 2.5 ps, 3.5%; branch 2 at q = (0, 1/5, 0), ×2, 31 cm⁻¹, 3.8 km/s, 8.0 ps, 3.5%; branch 3 at q = (1/5, 1/5, 0), ×4, 76 cm⁻¹, 6.2 km/s, 1.6 ps, 3.4%; branch 2 at q = (1/5, 1/5, 1/5), ×8, 63 cm⁻¹, 3.9 km/s, 2.0 ps, 3.3%. The modes nearest Γ also stand for the longer waves that the mesh misses, so their shares, and those of the lowest frequencies, depend on the mesh. The four-phonon rates are sampled at random, so the lifetime and share of a mode that is scattered mostly that way can be far off.", "It would be 25% higher without four-phonon scattering, the same with one isotope of each element, and the same by relaxation times. Tunnelling between modes gives 48% of it, or 0.76 W/(m K), which is left out of the shares of the heat above. Our own correction for the longest sound waves, which phono3py's mesh samples poorly, gives 12% of the conductivity. In grains of 100 nm, whose walls scatter every phonon, it is 1.49 W/(m K), or 93% as much. That includes 0.76 W/(m K) of tunnelling, which was calculated again with the walls' scattering added to the modes' widths. Of the heat in those grains, tunnelling aside, half is carried below 70 cm⁻¹ and nine tenths below 262, and the lowest three branches carry 73%. With tunnelling, the conductivity within such a grain is 1.49 W/(m K) along a, 1.33 along b and 1.66 along c. Tunnelling isn't calculated again for the mean values without four-phonon scattering and with one isotope of each element, but is held at 0.76 W/(m K).", "By the fitted force constants, the lowest optical mode at Γ is 86 cm⁻¹, moving the atoms mostly along c, with 70% of its kinetic energy on Na (70% on Na2) and 21% on O (21% on O3); and the lowest mode of the waves that double the cell, at q = (0, 1/2, 0), is 66 cm⁻¹, moving the atoms mostly along c, with 34% of its kinetic energy on O (24% on O3), 31% on Fe, 24% on Na (13% on Na1 and 11% on Na2) and 10% on Li. A mode can be low because its atoms are heavy, so these shares needn't show which atom is held most loosely.", "At 600 K its phonons are strongly damped. Heat then also shifts their frequencies, which is left out, and can change the value by a third or more.", "A separate calculation of its harmonic spectrum, by frozen waves, found no imaginary mode at its own wavevectors."]}, "run_times": {"this_property": ["Drawing of randomly displaced supercells: 4 s on 4 vCPUs (AMD EPYC).", "r²SCAN+U single point, 40 runs (spin-polarised): from 16 s (120 atoms, 4 k-points) to 2.3 min (200 atoms, 2×2×2 k-mesh) on 16 vCPUs, summing to 27 min.", "PBEsol+U single point (40 atoms, 24 k-points, spin-polarised): 30 s on 4 vCPUs (AMD EPYC).", "PBEsol+U single point (40 atoms, 96 k-points, spin-polarised): 22 s on 16 vCPUs (AMD EPYC).", "PBEsol+U relaxation (40 atoms, 24 k-points, spin-polarised, 5 steps): 19 s on 16 vCPUs (AMD EPYC).", "PBEsol+U single point with band energies, 2 runs (40 atoms, 96 k-points, spin-polarised): 24 s (bands at 4 k-points) and 62 s (bands at 57 k-points) on 16 vCPUs (AMD EPYC).", "PBEsol+U DFPT permittivity and Born charges with their ground state (40 atoms, 36 k-points, further k-points of its own for the field's response, spin-polarised): 73 s on 16 vCPUs (AMD EPYC).", "phono3py and FourPhonon, phonon Boltzmann transport with three-phonon scattering and randomly sampled four-phonon processes, after a fit of force constants to given forces (40 atoms, 125 three-phonon q-points): 6.8 min on 16 vCPUs (Intel Xeon).", "Together these used 10 vCPU-hours."]}}